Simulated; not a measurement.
{"formula": "La4Cu2O", "space_group": "I4/mmm", "property": "Bader charges", "method": {"name": "r²SCAN, with Bader's analysis of the density", "program": "our DFT code", "known_error": "In our tests on over 100 crystals, our DFT code's and VASP's mean charges of an element differed by 0.01 e in the median, and by about 0.3 e at most, in perchlorates, where our DFT code's match a calculation with all the electrons."}, "notes": ["Sites are numbered by element in the order of the structure's list, and are given only where an element's atoms differ by 0.05 e or more.", "A Bader charge is not an oxidation state: in a salt it's usually smaller, and in an alloy it also counts how the atoms share the space.", "Our own script averages the atoms' charges, and gives any maximum of the density on a bond between two like atoms of a non-metal or metalloid to those atoms.", "Electrons between the atoms, as in an electride, count as an atom's unless the density has a maximum there."], "values": {"mean_charges_e": {"La": 1.18, "Cu": -1.64, "O": -1.45}, "charges_of_unlike_sites_e": {"La1": 1.25, "La2": 1.11}, "mean_basin_volumes_Å3": {"La": 26.2, "Cu": 30.5, "O": 12.8}}, "structure": {"cell": {"a": 4.993, "c": 14.35}, "sites": [["La", "4c", 0, 0.5, 0], ["La", "4e", 0, 0, 0.1901], ["Cu", "4e", 0, 0, 0.3815], ["O", "2a", 0, 0, 0]], "relaxed_in": "r²SCAN", "starting_structure": "a calculated one from the Alexandria database"}, "ground_state": {"method": "r²SCAN", "program": "our DFT code", "energy_above_hull_meV_per_atom": 45, "magnetic_order": "none"}, "run_times": {"this_property": ["Our DFT code, r²SCAN single point with Bader charges (7 atoms, 512 k-points): 20 s on 4 vCPUs (AMD EPYC)."]}}